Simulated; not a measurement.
{"formula": "Ca2AgNpO6", "space_group": "C2/m", "property": "relaxed structure and formation energy", "method": {"name": "r²SCAN", "program": "dft", "known_error": "On compounds of Pa to Cm in our tests, with or without rVV10, it missed over 50 measured formation enthalpies by 0.07 to 0.08 eV per atom and 147 volumes by 2.2% on average."}, "notes": ["A learned potential took the relaxation's first steps, and DFT finished it. No distortion of lower symmetry was looked for, except any that an order of spins or orbitals brings, so the crystal may be unstable against one.", "The values with spin–orbit coupling rest on a further run, with no atom moved and the spins started along c. All the others leave it out. With Pa to Cm we haven't tested the coupling's effect on the formation energy against measurement, and it can differ much between functionals and between programs.", "The hull is built from a list of measured and predicted phases of these elements, in the same method. Most of those were relaxed by a learned potential and then loosely by DFT, which in a few left the potential's cell as it was.", "In our tests the cohesive energies of 22 transition metals missed by 0.4 eV per atom on average, and a compound carries its elements' errors in proportion.", "In our tests the cohesive energies of Th to Cm missed by up to 1 eV per atom.", "A label such as O1 counts that element's sites, in the structure's order.", "The formation energy is relative to fcc Ag, fcc Ca, α-Np and O₂ molecules.", "Our list of phases has no other structure of this formula, so none was compared.", "A partly filled 5f shell has several states in r²SCAN, and a calculation can end in one that is up to 0.1 eV per atom above the lowest, with another gap and another ranking of the magnetic orders.", "The moments on neptunium are the spins alone, without the orbital moment, which opposes the spin and is usually as large or larger. The real moments on neptunium, and their order, may be quite different, or they may vanish.", "Neptunium has no stable isotope, so this crystal is radioactive.", "Its gap is called direct or indirect in the zone of the magnetic cell, which is twice as large as the crystal's primitive cell and folds its bands. r²SCAN puts the filled 5f levels of neptunium too high and the empty ones too low, so the real gap may be much wider than r²SCAN's, as it was by 1.5 to 2 eV in our tests of three dioxides.", "r²SCAN can choose the wrong magnetic order, or give one to a crystal that really has none."], "values": {"formation_energy_eV_per_atom": -2.617, "energy_above_hull_meV_per_atom": 58, "cohesive_energy_eV_per_atom": 5.46, "band_gap_eV": 0.63, "gap_is_direct": true, "least_direct_gap_eV": 0.63, "density_g_per_cm3": 5.96, "volume_Å3_per_atom": 14.52, "magnetic_order": "antiferromagnetic", "kind_of_order_is_decided_in_this_method": true, "net_moment_μB_per_formula_unit": 0.0, "formation_energy_with_spin_orbit_eV_per_atom": -2.647, "band_gap_with_spin_orbit_eV": 0.6, "dimensions_of_bonding": 3, "is_polar": false, "nearest_neighbours_Å": {"Np–O": 1.94, "Ag–O": 2.14, "Ca–O": 2.28}, "neighbours": {"Ag": "6 O (4 at 2.14 and 2 at 2.99 Å) [AgO₄ square, angles 83 to 97°]", "Ca": "7 O (5 at 2.28 to 2.36 and 2 at 3.10 Å) [1 more O at 3.35 Å]", "Np": "6 O (2 at 1.94 and 4 at 2.13 Å) [NpO₆ octahedron, angles 84 to 96°]", "O1": "1 Np at 1.94 Å, 3 Ca (1 at 2.28 and 2 at 3.10 Å) and 1 Ag at 2.99 Å", "O2": "1 Np at 2.13 Å, 1 Ag at 2.14 Å and 2 Ca at 2.35 and 2.36 Å"}, "shortest_distances_of_other_pairs_Å": {"Ag–Ca": 3.38, "Ca–Np": 3.4, "Ca–Ca": 3.59, "Ag–Np": 3.96}, "lowest_mixture_of_other_formulas": [{"formula": "Ca2NpO5", "space_group": "P2_1/c", "share_of_atoms": 0.6, "formation_energy_eV_per_atom": -3.302, "structure_is_by_analogy": true}, {"formula": "CaAg2O4", "space_group": "I4_1/a", "share_of_atoms": 0.175, "formation_energy_eV_per_atom": -1.112, "structure_is_from": "the Materials Project"}, {"formula": "CaNpO4", "space_group": "P2_1/c", "share_of_atoms": 0.15, "formation_energy_eV_per_atom": -3.252, "structure_is_from": "Alexandria"}, {"formula": "Ag2O", "space_group": "Pn-3m", "share_of_atoms": 0.075, "formation_energy_eV_per_atom": -0.148, "structure_is_from": "the Materials Project"}], "energy_above_that_mixture_meV_per_atom": 58}, "structure": {"cell": {"a": 10.747, "b": 5.675, "c": 5.515, "beta": 120.28}, "sites": [["Ag", "2a", 0, 0, 0], ["Ca", "4i", 0.2509, 0, 0.802], ["Np", "2d", 0, 0.5, 0.5], ["O", "4i", 0.3094, 0, 0.4581], ["O", "8j", 0.0854, 0.2502, 0.833]], "relaxed_in": "r²SCAN", "before_relaxation": {"source": "a calculated one from the Alexandria database", "space_group": "C2/m", "cell": {"a": 10.974, "b": 5.811, "c": 5.66, "beta": 120.96}, "sites": [["Ag", "2a", 0, 0, 0], ["Ca", "4i", 0.2514, 0, 0.8086], ["Np", "2d", 0, 0.5, 0.5], ["O", "4i", 0.3181, 0, 0.4869], ["O", "8j", 0.09, 0.2601, 0.8189]]}}, "notes_on_the_results": {"notes": ["Through its 6 O, Ag shares edges with 6 Ca, and corners with 2 Ca and 6 Np. Through its 7 O, Ca shares edges with 3 Ag, 4 Ca and 3 Np, and corners with 1 Ag, 2 Ca and 1 Np. Through its 6 O, Np shares edges with 6 Ca, and corners with 6 Ag and 2 Ca.", "Spin–orbit coupling changes the gap by at most a third, and on average narrows the direct gaps by under a third of the least one, so the bands are taken not to be inverted by it."]}, "run_times": {"relaxation_and_ground_state": ["The learned potential PET-OMat, first guess at the structure, which DFT may not use (10 atoms): 9 s on 4 vCPUs (AMD EPYC).", "r²SCAN single point, 5 runs (10 atoms): from 16 s (128 k-points, light settings) to 54 s (128 k-points, spin-polarised, light settings) on 4 vCPUs, summing to 3.2 min.", "r²SCAN single point, 18 runs (spin-polarised): from 12 s (10 atoms, 128 k-points, light settings) to 99 s (20 atoms, 60 k-points, light settings) on 16 vCPUs, summing to 16 min.", "r²SCAN relaxation, 3 runs: from 41 s (10 atoms, 128 k-points, 8 steps) to 5.9 min (10 atoms, 245 k-points, spin-polarised, 14 steps) on 16 vCPUs (Intel Xeon), summing to 10 min.", "r²SCAN single point with band energies, 4 runs (20 atoms, spin-polarised): from 35 s (48 k-points, bands at 16 k-points) to 1.8 min (128 k-points, bands at 245 k-points) on 16 vCPUs (Intel Xeon), summing to 5.0 min.", "r²SCAN+SOC single point with band energies, 2 runs (20 atoms, 48 k-points): 4.7 min (bands at 16 k-points) and 21 min (with a search for the band edges over many further k-points) on 16 vCPUs (Intel Xeon).", "Together these used 16 vCPU-hours."]}}